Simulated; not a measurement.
{"formula": "CaAlO(BO3)", "space_group": "Ccc2", "property": "elastic stiffness", "method": {"name": "r²SCAN, from the stresses under strains of about 1% with the atoms relaxed, at 0 K", "program": "dft", "known_error": "In our tests of r²SCAN on semiconductors and insulators without moments, the bulk modulus was typically 6% from the measured one (167 crystals), and the shear modulus 4%, mostly too high (57)."}, "notes": ["The constants are the independent ones, in Voigt's notation, with x along a and y in the plane of a and b.", "The first three moduli are a polycrystal's, as Hill's means of Reuss's and Voigt's bounds, and they give the sound speeds and the Debye temperature. The hydrostatic bulk modulus is a single crystal's, in the limit of zero pressure. The minimum conductivity is Cahill's estimate of what vibrations alone would carry in the same solid fully disordered, at high temperature, and isn't the crystal's.", "An elastically stable crystal can still have unstable vibrations.", "The remaining notes are on the crystal's structure and ground state.", "The gap in r²SCAN is typically 20 to 30% too narrow, by our tests."], "structure": {"cell": {"a": 8.259, "b": 15.232, "c": 5.751}, "sites": [["Ca", "8d", 0.1426, 0.093, 0], ["Al", "8d", 0.0136, 0.294, 0.2713], ["B", "8d", 0.2368, 0.39, 0.5342], ["O", "8d", 0.0316, 0.2332, 0.018], ["O", "8d", 0.131, 0.0579, 0.5632], ["O", "8d", 0.1511, 0.3671, 0.7316], ["O", "8d", 0.1881, 0.3611, 0.3169]], "relaxed_in": "r²SCAN", "starting_structure": "a measured one from the Crystallography Open Database"}, "values": {"bulk_modulus_GPa": 94.1, "shear_modulus_GPa": 29.7, "young_modulus_GPa": 80.6, "poisson_ratio": 0.36, "elastically_stable": true, "elastic_constants_GPa": {"C11": 119, "C12": 84.9, "C13": 62.5, "C22": 130, "C23": 56.5, "C33": 196, "C44": 14.0, "C55": 43.0, "C66": 31.1}, "density_g_per_cm3": 2.61, "hydrostatic_bulk_modulus_GPa": 93.4, "bulk_modulus_bounds_GPa": [93.4, 94.7], "shear_modulus_bounds_GPa": [25.7, 33.7], "universal_anisotropy_index": 1.6, "bulk_over_shear_modulus": 3.17, "young_moduli_along_x_y_z_GPa": [60.0, 68.4, 161], "linear_compressibilities_along_x_y_z_per_TPa": [4.35, 3.71, 2.65], "longitudinal_sound_speed_km_per_s": 7.16, "transverse_sound_speed_km_per_s": 3.38, "mean_sound_speed_km_per_s": 3.8, "debye_temperature_K": 482, "minimum_lattice_thermal_conductivity_W_per_m_K": 1.4}, "ground_state": {"method": "r²SCAN", "program": "dft", "energy_above_hull_meV_per_atom": 10, "magnetic_order": "none"}, "run_times": {"this_property": ["r²SCAN relaxation in a fixed cell for the elastic constants, 7 runs (28 atoms, 48 k-points): from 17 s (2 steps) to 30 s (6 steps) on 16 vCPUs (AMD EPYC), summing to 3.1 min."]}}